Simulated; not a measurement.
{"formula": "Sc6GeS4", "space_group": "Cmcm", "property": "surface energy and work function", "of": {"face": "(0 0 1)", "terminations": ["Sc, with S at 0.77 Å and Sc at 1.59 Å beneath it as cut", "S, with Sc at 0.82 Å beneath it as cut"]}, "method": {"name": "r²SCAN on a slab", "program": "dft", "known_error": "In our r²SCAN tests, work functions were 0.2 eV too low on average and up to 0.7 (37 faces of 16 crystals), and five elements' mean surface energies within 21% of measurement; compounds' are untested."}, "notes": ["The surface stress is rough: in our test on one face of a metal, it went from 0.8 to 1.9 N/m with the mesh and the thickness.", "The cut breaks 22.3 Sc–S (2.55 to 2.61 Å) and 22.3 Sc–Sc (3.62 to 3.67 Å) bonds per nm², for the two new faces together.", "The slab's two sides differ, so its energy and stress are their means, and any pair of numbers is in the order of the terminations.", "The slab is bare and stoichiometric. A learned potential (PET-OMat) chose its cut and starting positions, from which r²SCAN relaxed it, with its middle held. A reconstruction may have been missed, and no other thickness was tried."], "values": {"mean_surface_energy_J_per_m2": 1.24, "work_function_eV": [3.08, 4.54], "mean_tensile_surface_stress_averaged_over_directions_N_per_m": 0.5, "outer_atoms_move_out_from_slab_middle_A": [{"Sc": -0.23}, {"S": -0.12}]}, "structure": {"cell": {"a": 3.714, "b": 12.057, "c": 18.427}, "sites": [["Sc", "4a", 0, 0, 0], ["Sc", "4c", 0, 0.1688, 0.25], ["Sc", "8f", 0, 0.273, 0.5862], ["Sc", "8f", 0, 0.4529, 0.1656], ["Ge", "4c", 0, 0.8327, 0.25], ["S", "8f", 0, 0.0899, 0.125], ["S", "8f", 0, 0.3618, 0.0417]], "relaxed_in": "r²SCAN", "starting_structure": "a calculated one from the Alexandria database", "slab": {"atoms": 22, "thickness_A": 18.4, "surface_cell": {"a": 3.71, "b": 6.31, "gamma": 72.9}}}, "ground_state": {"method": "r²SCAN", "program": "dft", "energy_above_hull_meV_per_atom": 14, "magnetic_order": "none"}, "notes_on_the_results": {"notes": ["Another cut of this face gives 1.09 J/m², as the mean of its two sides.", "Another cut of this face gives 1.16 J/m²."]}, "run_times": {"this_property": ["The learned potential PET-OMat, first guess at the structure, which DFT may not use (22 atoms): 10 s on 4 vCPUs (Intel Xeon).", "The learned potential PET-OMat, screening and relaxations of candidate slabs, 4 runs: from 10 s (at most 112 atoms) to 3.5 min (at most 112 atoms, 13 faces) on 16 vCPUs (AMD EPYC), summing to 5.9 min.", "r²SCAN relaxation in a fixed cell (88 atoms, 10 k-points, cell with vacuum, 6 steps): 7 s on one H100 GPU.", "r²SCAN relaxation in a fixed cell, 4 runs (cell with vacuum): from 64 s (22 atoms, 60 k-points, 5 steps) to 1.7 min (132 atoms, 6 k-points, 6 steps) on 16 vCPUs (AMD EPYC), summing to 5.1 min.", "r²SCAN single point, 9 runs: from 49 s (44 atoms, 75 k-points, cell with vacuum) to 2.2 min (132 atoms, 15 k-points, cell with vacuum) on 16 vCPUs (AMD EPYC), summing to 13 min.", "r²SCAN single point (22 atoms, 504 k-points): 1.8 min on 4 vCPUs (Intel Xeon 6975P-C).", "Together these used 6.5 vCPU-hours and 7 s of an H100.", "These runs were for 5 cuts of its faces together."]}}